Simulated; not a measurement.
{"formula": "C20H14SSe", "space_group": "P-1", "property": "electric field gradients and quadrupole couplings", "method": {"name": "r²SCAN+rVV10", "program": "dft", "known_error": "In our tests on 74 crystals, 83 quadrupole couplings of various elements lay typically 10% from the measured ones, and within 25% four times in five, though small ones can be far off."}, "notes": ["The gradients are for atoms at rest. Vzz is the tensor's principal value of largest size. A coupling is the size of eQVzz/h, for the isotope's tabulated quadrupole moment Q (Stone, IAEA, INDC(NDS)-0833, 2021). A site's number counts its element's sites in the structure's order.", "Our tests had no ²H. Where water or a CH₃, NH₃ or NH₄ group turns, a measured coupling is an average, and can be far smaller.", "The remaining notes are on the crystal's structure and ground state.", "In a crystal of molecules, the gap in r²SCAN+rVV10 was typically 35 to 45% narrower than by G₀W₀ in our tests."], "caution": "Some of these results are doubtful; see the notes after them.", "values": {"sites": {"C1": {"Vzz_1e21_V_per_m2": 1.42, "asymmetry": 0.06}, "C2": {"Vzz_1e21_V_per_m2": 2.73, "asymmetry": 0.11}, "C3": {"Vzz_1e21_V_per_m2": 2.92, "asymmetry": 0.1}, "C4": {"Vzz_1e21_V_per_m2": -2.02, "asymmetry": 1.0}, "C5": {"Vzz_1e21_V_per_m2": 2.81, "asymmetry": 0.11}, "C6": {"Vzz_1e21_V_per_m2": 2.17, "asymmetry": 0.87}, "C7": {"Vzz_1e21_V_per_m2": 2.44, "asymmetry": 0.24}, "C8": {"Vzz_1e21_V_per_m2": 2.82, "asymmetry": 0.11}, "C9": {"Vzz_1e21_V_per_m2": 2.92, "asymmetry": 0.11}, "C10": {"Vzz_1e21_V_per_m2": 2.02, "asymmetry": 0.97}, "C11": {"Vzz_1e21_V_per_m2": 2.32, "asymmetry": 0.62}, "C12": {"Vzz_1e21_V_per_m2": 2.99, "asymmetry": 0.08}, "C13": {"Vzz_1e21_V_per_m2": 2.46, "asymmetry": 0.54}, "C14": {"Vzz_1e21_V_per_m2": 2.77, "asymmetry": 0.12}, "C15": {"Vzz_1e21_V_per_m2": 2.58, "asymmetry": 0.2}, "C16": {"Vzz_1e21_V_per_m2": 2.43, "asymmetry": 0.56}, "C17": {"Vzz_1e21_V_per_m2": 2.53, "asymmetry": 0.19}, "C18": {"Vzz_1e21_V_per_m2": -0.47, "asymmetry": 0.34}, "C19": {"Vzz_1e21_V_per_m2": 3.06, "asymmetry": 0.1}, "C20": {"Vzz_1e21_V_per_m2": 2.43, "asymmetry": 0.26}, "H1": {"Vzz_1e21_V_per_m2": 2.94, "asymmetry": 0.06, "isotope": "2H", "quadrupole_coupling_size_MHz": 0.203, "highest_NQR_line_MHz": 0.155}, "H2": {"Vzz_1e21_V_per_m2": 2.88, "asymmetry": 0.06, "isotope": "2H", "quadrupole_coupling_size_MHz": 0.199, "highest_NQR_line_MHz": 0.153}, "H3": {"Vzz_1e21_V_per_m2": 2.87, "asymmetry": 0.07, "isotope": "2H", "quadrupole_coupling_size_MHz": 0.198, "highest_NQR_line_MHz": 0.152}, "H4": {"Vzz_1e21_V_per_m2": 2.94, "asymmetry": 0.07, "isotope": "2H", "quadrupole_coupling_size_MHz": 0.203, "highest_NQR_line_MHz": 0.156}, "H5": {"Vzz_1e21_V_per_m2": 2.96, "asymmetry": 0.06, "isotope": "2H", "quadrupole_coupling_size_MHz": 0.205, "highest_NQR_line_MHz": 0.156}, "H6": {"Vzz_1e21_V_per_m2": 2.88, "asymmetry": 0.09, "isotope": "2H", "quadrupole_coupling_size_MHz": 0.199, "highest_NQR_line_MHz": 0.154}, "H7": {"Vzz_1e21_V_per_m2": 2.05, "asymmetry": 0.17, "isotope": "2H", "quadrupole_coupling_size_MHz": 0.142, "highest_NQR_line_MHz": 0.112}, "H8": {"Vzz_1e21_V_per_m2": 2.83, "asymmetry": 0.06, "isotope": "2H", "quadrupole_coupling_size_MHz": 0.196, "highest_NQR_line_MHz": 0.15}, "H9": {"Vzz_1e21_V_per_m2": 2.88, "asymmetry": 0.07, "isotope": "2H", "quadrupole_coupling_size_MHz": 0.199, "highest_NQR_line_MHz": 0.153}, "H10": {"Vzz_1e21_V_per_m2": 2.89, "asymmetry": 0.06, "isotope": "2H", "quadrupole_coupling_size_MHz": 0.2, "highest_NQR_line_MHz": 0.153}, "H11": {"Vzz_1e21_V_per_m2": 2.9, "asymmetry": 0.07, "isotope": "2H", "quadrupole_coupling_size_MHz": 0.2, "highest_NQR_line_MHz": 0.154}, "H12": {"Vzz_1e21_V_per_m2": 2.86, "asymmetry": 0.07, "isotope": "2H", "quadrupole_coupling_size_MHz": 0.197, "highest_NQR_line_MHz": 0.152}, "H13": {"Vzz_1e21_V_per_m2": 2.94, "asymmetry": 0.07, "isotope": "2H", "quadrupole_coupling_size_MHz": 0.203, "highest_NQR_line_MHz": 0.156}, "H14": {"Vzz_1e21_V_per_m2": 2.74, "asymmetry": 0.0, "isotope": "2H", "quadrupole_coupling_size_MHz": 0.19, "highest_NQR_line_MHz": 0.142}, "Se": {"Vzz_1e21_V_per_m2": -66.9, "asymmetry": 0.52}, "S": {"Vzz_1e21_V_per_m2": -26.2, "asymmetry": 0.69, "Vzz_axis": "at 90° to the line to its nearest atom, an H", "isotope": "33S", "quadrupole_coupling_size_MHz": 43.9, "highest_NQR_line_MHz": 23.6}}}, "structure": {"cell": {"a": 8.069, "b": 8.05, "c": 12.824, "alpha": 82.1, "beta": 73.32, "gamma": 67.46}, "sites": [["C", "2i", 0.0183, 0.38, 0.2777], ["C", "2i", 0.0219, 0.2851, 0.707], ["C", "2i", 0.0216, 0.7662, 0.9863], ["C", "2i", 0.0514, 0.3166, 0.1635], ["C", "2i", 0.0595, 0.8449, 0.2683], ["C", "2i", 0.0815, 0.5409, 0.2585], ["C", "2i", 0.0773, 0.7034, 0.881], ["C", "2i", 0.1246, 0.1307, 0.424], ["C", "2i", 0.1621, 0.1896, 0.9544], ["C", "2i", 0.1598, 0.229, 0.3284], ["C", "2i", 0.236, 0.2746, 0.1026], ["C", "2i", 0.2443, 0.8008, 0.2104], ["C", "2i", 0.2662, 0.498, 0.1975], ["C", "2i", 0.2717, -0.0045, 0.4568], ["C", "2i", 0.2921, 0.209, -0.0011], ["C", "2i", 0.3431, 0.1914, 0.2662], ["C", "2i", 0.3484, 0.6261, 0.1744], ["C", "2i", 0.3595, 0.3048, 0.1621], ["C", "2i", 0.4529, 0.9596, 0.3951], ["C", "2i", 0.4897, 0.0592, 0.2996], ["H", "2i", -0.0157, 0.158, 0.4734], ["H", "2i", 0.0214, 0.0187, 0.7048], ["H", "2i", 0.1212, 0.7816, 1.022], ["H", "2i", 0.1653, 0.2502, 0.6609], ["H", "2i", 0.2038, 0.1418, 0.8727], ["H", "2i", 0.2211, 0.6709, 0.8351], ["H", "2i", 0.2488, 0.6377, 0.4288], ["H", "2i", 0.246, 0.9183, 0.532], ["H", "2i", 0.3063, 0.9028, 0.1937], ["H", "2i", 0.4362, 0.1722, 0.9532], ["H", "2i", 0.3688, 0.9654, 0.7483], ["H", "2i", 0.4926, 0.5899, 0.1284], ["H", "2i", 0.4356, 0.1445, 0.5767], ["H", "2i", 0.5024, 0.273, 0.1131], ["Se", "2i", 0.2465, 0.5688, 0.6448], ["S", "2i", 0.2668, 0.4802, 0.4857]], "relaxed_in": "r²SCAN+rVV10", "starting_structure": "a measured one from the Crystallography Open Database"}, "ground_state": {"method": "r²SCAN+rVV10", "program": "dft", "energy_above_hull_meV_per_atom": 175, "magnetic_order": "none"}, "notes_on_the_results": {"notes": ["By Löwdin's projections, S's p orbital along the axis of Vzz holds 1.91 electrons, and the two across it 1.21 each on average. These counts move charge from anions to cations, so they compare only between sites with like neighbours, and to about 0.03 electron. In our tests such counts followed large changes of a gradient, but not always those of about 10%.", "Where the asymmetry is near 1, Vzz's sign and axis say little.", "The remaining notes are on the crystal's structure and ground state.", "Its volume ends 6% smaller than in the measured structure from which it began. The calculation leaves out thermal and zero-point expansion."]}, "run_times": {"this_property": ["r²SCAN+rVV10 single point with electric field gradients (72 atoms, 60 k-points): 19 s on 16 vCPUs (AMD EPYC).", "r²SCAN+rVV10 single point (72 atoms, 60 k-points): 80 s on 16 vCPUs (Intel Xeon).", "Together these used 26 vCPU-minutes."]}}